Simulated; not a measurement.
{"formula": "Nb3Rh", "space_group": "Pm-3n", "property": "vacancy", "of": {"defect": "Rh vacancy", "charge": 0}, "method": {"name": "r²SCAN supercell, relaxed in a fixed cell", "program": "dft", "known_error": "In 25 pure metals the vacancy's energy was 0.3 eV from the measured one on average and up to 1.1 eV off; no alloy or metallic compound was checked, and of magnetic compounds only two oxides, whose O vacancies were 0.3 and 0.9 eV too high."}, "notes": ["It is in a supercell of 64 atoms that repeats every 10.3 Å.", "In the compound the chemical potential of Rh is at most its element's, and wherever it is lower, the vacancy costs less by as much."], "values": {"formation_energy_with_its_atom_put_in_its_element_eV": 4.72, "the_same_with_no_atom_moved_eV": 4.74, "element_as": "fcc Rh (space group Fm-3m)", "change_of_net_moment_muB": 0.0}, "structure": {"cell": {"a": 5.149}, "sites": [["Nb", "6c", 0.25, 0, 0.5], ["Rh", "2a", 0, 0, 0]], "relaxed_in": "r²SCAN", "starting_structure": "a measured one from the Crystallography Open Database"}, "ground_state": {"method": "r²SCAN", "program": "dft", "energy_above_hull_meV_per_atom": 0, "magnetic_order": "none"}, "notes_on_the_results": {"notes": ["Relaxing moves the nearest atoms: 12 Nb by 0.01 Å inwards on average.", "A learned potential (PET-OMat) gave DFT its first guess, and found no other low minimum by pushing the atoms around this vacancy."]}, "run_times": {"this_property": ["The learned potential PET-OMat, relaxations of a supercell with a vacancy (63 atoms, 1 defect position): 26 s on 16 vCPUs (Intel Xeon).", "r²SCAN relaxation in a fixed cell, 2 runs (3×3×3 k-mesh, 3 steps): 66 s (63 atoms) and 81 s (64 atoms) on 16 vCPUs (AMD EPYC).", "r²SCAN single point, 4 runs (63 atoms): from 52 s (3×3×3 k-mesh) to 2.2 min (128 k-points) on 16 vCPUs, summing to 6.0 min.", "r²SCAN single point, 2 runs (8 atoms): 6 s (6×6×6 k-mesh) and 11 s (1,024 k-points) on 4 vCPUs.", "Together these used 2.4 vCPU-hours.", "Its runs, timed or not, include those on the perfect crystal, but not any shared ones behind its element's energy."]}}